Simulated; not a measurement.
{"what": "the Ge 2p XPS line, atom by atom", "series": ["the Ge 2p line in this stack, by the atom's bonds and depth, with typical atoms of the commonest and the most unlike bondings", "the core lines of SiO₂ on relaxed Si₀.₅Ge₀.₅(001) and of stacks of the same bonding, by the channel's share of Ge", "the Ge 2p line of Ge in each bonding at an interface, from that of the Si₀.₂₅Ge₀.₇₅ there, by the stack"], "stack": "SiO₂ on relaxed Si₀.₂₅Ge₀.₇₅(001)", "model": "The clean cell has 212 atoms and is 11.2 × 11.2 Å in the plane. It repeats 18 Å of Si₀.₂₅Ge₀.₇₅ and 12 Å of amorphous SiO₂, with no vacuum. In the plane the Si₀.₂₅Ge₀.₇₅ has r²SCAN's lattice constant (a = 5.611 Å). The alloy is ordered, but its atoms that bond to the film's anions are all Si, and those that bear H are Ge. Its band edges are those of a 16-atom cell of another order, which in r²SCAN lay within 0.06 eV (about 10% of the gap) of the mean of six random 64-atom ones. The film is one small, fully bonded network of about 2.2 g/cm³, which stands in for the glass. The channel's atoms with one, two and three bonds to O number 5, 2 and 1 at interface 1, and 4, 3 and 2 at interface 2. The cell has the bonds of a model of SiO₂ on relaxed Si₀.₅Ge₀.₅(001). That is one of 48 networks that were annealed by switching bonds under a model of springs, with four H atoms on chosen sorts of site. The learned potential PET-MAD relaxed the lowest, and r²SCAN chose among eight for a low energy, a clean gap, a small field in the channel and a usual density. The cell was aged until 47 anneals and pushes with PET-MAD proposed nothing that r²SCAN put 0.01 eV lower. r²SCAN then relaxed its atoms and its period. A real interface has many local structures, and this is only one. The alloy's order has two planes of pure Ge and two of half Ge in turn, which a trend with depth will follow.", "method": "XPS binding energies by ΔSCF in VASP 6.6.1, with plane waves to 420 eV and PAW potentials, in the screened hybrid HSE06, the meta-GGA r²SCAN and the GGA PBEsol, each self-consistent. A binding energy is the total energy with one core electron taken from one atom, less the ground state's, with the atoms held. The valence electrons relax about the hole. The hole is spherical and has no spin, and the other core electrons are frozen, so there are no multiplets, spin–orbit splittings, satellites or widths. The structures were relaxed beforehand in our DFT code's HSE06. The runs have the one k-point (¼, ¼, ¼). The electron leaves the cell, and the hole's periodic images are removed by this study's own solution of Komsa and Pasquarello's model, with the layers' calculated optical permittivities. That leaves a lone hole at its nearest interface, with the thick layer on each side going on for ever, and with any layer of under 8.5 Å between them as it is. No layer has free carriers. The PAW files are Ge_d_GW, H, O and Si_GW. VASP's warning from BRMIX comes once, as a charged cell's run starts from neutral atoms' densities, and is harmless there. Where mixing didn't settle, a run went on by direct minimisation, and any error from FEXCP is that first try's.", "known_errors": "Against measurements, this study's HSE06 values (r²SCAN's at metals) were off on average by 0.32 eV (28.4%) in 55 shifts of atoms at interfaces or defects (with the right sign in 50 of the 51 of 0.3 eV or more), 0.33 eV (12.1%) in 16 shifts between layers (with the right sign in 16 of the 16 of 0.3 eV or more) and 0.42 eV (42% of a typical shift of 1 eV) in 38 lines counted from another element's or from a metal's Fermi level. Our marks are 25% with nine right signs in ten for each of the first two groups, and 0.5 eV for the third. By those, the first misses. Without GeO₂'s values, whose miss led us to change Ge's PAW file, the first group was 0.29 eV (26.6%) off, and the first misses. 49 more measured values have no calculated one. A measured peak's assignment to a bonding is itself often inferred, and some were measured on another shell, as Ga's and Ge's 3d. Of the shifts in the first two groups, Ge's 5 were 0.70 eV (39%) off, too small. As a test of the frozen core, HSE06's shifts between gas molecules were set against all-electron ΔSCF in PySCF: Ge 2p was, on average over 4 shifts, 0.04 eV (1%) too large. In r²SCAN, a cell of twice the area moved six shifts in three clean stacks by up to 0.04 eV (4% of a shift of 1 eV), and a 4 × 4 mesh of k-points by up to 0.01. A shift between two layers includes this model's interface dipole. Its error can only be judged from the band offsets, which have the functional's own error too. In our DFT code's HSE06 its barrier for electrons from Si₀.₂₅Ge₀.₇₅ into amorphous SiO₂, as a mean over its interfaces, is 0.81 eV (26%) under one laboratory's measurement.", "conventions": "A shift is positive where the binding energy is higher, and counts from a layer's mean line in the clean stack: Ge 2p from that of the Si₀.₂₅Ge₀.₇₅. A mean line is that of the layer's regular inner atoms, with their mean initial state and the mean screening of up to three of them. A shift's initial-state part is that of the core's Kohn–Sham level in the ground state, and its final-state part is the rest, which comes from how the hole is screened. Each binding energy is calculated as a difference from the same line in a gas. A shift uses no measured value. The valence edge of Si₀.₂₅Ge₀.₇₅ is its bulk's, at the layer's middle in the clean stack, in each functional's own bands, and a crystal's includes spin–orbit coupling. Its distance from this cell's last filled level is our DFT code's, with r²SCAN's for PBEsol. A measurement from the Fermi level is higher by that level's height over the edge. An IAO charge is an atom's charge in our DFT code's intrinsic atomic orbitals, in HSE06, without the hole. Atoms keep their numbers in the clean stack. A depth counts from the plane that divides two layers, which an interface's own atoms can lie on either side of. Both interfaces are relaxed Si₀.₂₅Ge₀.₇₅(001) under SiO₂.", "mean_lines": [{"line": "Ge 2p", "layer": "Si₀.₂₅Ge₀.₇₅", "inner_atoms": 56, "of_which_a_hole_counts_in_the_mean": 1, "shift_eV": "the zero", "Ge 2p binding energy from the valence edge of Si₀.₂₅Ge₀.₇₅, less that of gaseous GeH₄ from the vacuum, eV": {"HSE06": -7.66, "r²SCAN": -7.57, "PBEsol": -7.34}, "standard_deviation_of_their_initial_state_shifts_in_PBEsol_eV": 0.05, "slope_of_the_layer's_initial_state_shifts_along_z_in_PBEsol_eV_per_nm": 0.03, "part of the line that is screening by the other layers, in the continuum model, eV": 0.02}], "atoms_with_a_hole": [{"atom": "Ge89", "place": "2.4 Å into the Si₀.₂₅Ge₀.₇₅ from interface 1", "bonds_angstrom": {"Si104": 2.385, "Si97": 2.398, "Ge83": 2.444, "Ge86": 2.459}, "iao_charge": -0.14, "Ge 2p shift, eV": {"HSE06": -0.15, "r²SCAN": -0.15, "PBEsol": -0.15}, "parts_of_PBEsol's_shift_eV": {"initial_state": -0.18, "final_state": 0.03}}, {"atom": "Ge100", "place": "1.4 Å into the Si₀.₂₅Ge₀.₇₅ from interface 1", "bonds_angstrom": {"H107": 1.526, "Si92": 2.371, "Si97": 2.432, "Ge93": 2.452}, "iao_charge": 0.01, "Ge 2p shift, eV": {"HSE06": -0.15, "r²SCAN": -0.13, "PBEsol": -0.15}, "parts_of_PBEsol's_shift_eV": {"initial_state": -0.31, "final_state": 0.16}}, {"atom": "Ge3", "place": "0.5 Å into the Si₀.₂₅Ge₀.₇₅ from interface 2", "bonds_angstrom": {"H109": 1.528, "Si108": 2.341, "Ge12": 2.456, "Ge11": 2.477}, "iao_charge": -0.01, "Ge 2p shift, eV": {"HSE06": 0.22, "r²SCAN": 0.23, "PBEsol": 0.17}, "parts_of_PBEsol's_shift_eV": {"initial_state": -0.08, "final_state": 0.25}}, {"atom": "Ge13", "place": "1.9 Å into the Si₀.₂₅Ge₀.₇₅ from interface 2", "bonds_angstrom": {"Si2": 2.406, "Ge18": 2.444, "Ge21": 2.476, "Ge5": 2.481}, "iao_charge": -0.06, "Ge 2p shift, eV": {"HSE06": 0.0, "r²SCAN": 0.0, "PBEsol": -0.01}, "parts_of_PBEsol's_shift_eV": {"initial_state": -0.05, "final_state": 0.04}}, {"atom": "Ge50", "place": "9.0 Å into the Si₀.₂₅Ge₀.₇₅ from interface 2", "bonds_angstrom": {"Si58": 2.405, "Ge45": 2.441, "Ge42": 2.453, "Ge61": 2.453}, "iao_charge": -0.02, "Ge 2p shift, eV": {"HSE06": -0.01, "r²SCAN": 0.0, "PBEsol": 0.0}, "parts_of_PBEsol's_shift_eV": {"initial_state": 0.0, "final_state": 0.0}}], "agreement_of_the_functionals_on_those_shifts": {"margin": 0.1, "all methods": {"on_each_atom's_sign": {"agree": 3, "disagree": 0, "too_close_to_tell": 2}, "on_each_pair's_order": {"agree": 8, "disagree": 0, "too_close_to_tell": 2}}, "r²SCAN against HSE06": {"on_each_atom's_sign": {"agree": 3, "disagree": 0, "too_close_to_tell": 2}, "on_each_pair's_order": {"agree": 8, "disagree": 0, "too_close_to_tell": 2}, "mean_difference": 0.008, "mean_absolute_difference_as_percent_of_the_mean_size": 7.5, "mean_absolute_difference_in_changes_between_atoms_as_percent_of_their_mean_size": 5.6}, "PBEsol against HSE06": {"on_each_atom's_sign": {"agree": 3, "disagree": 0, "too_close_to_tell": 2}, "on_each_pair's_order": {"agree": 8, "disagree": 0, "too_close_to_tell": 2}, "mean_difference": -0.01, "mean_absolute_difference_as_percent_of_the_mean_size": 13.2, "mean_absolute_difference_in_changes_between_atoms_as_percent_of_their_mean_size": 14.6}}, "PBEsol's initial-state shifts of all the Ge atoms, with no hole": [{"layer": "Si₀.₂₅Ge₀.₇₅", "bonded_to": "three Ge and one Si", "atoms": 58, "mean_eV": 0.0, "range_eV": [-0.17, 0.12]}, {"layer": "Si₀.₂₅Ge₀.₇₅", "bonded_to": "two Ge, one H and one Si", "atoms": 2, "mean_eV": -0.09, "range_eV": [-0.09, -0.08]}, {"layer": "Si₀.₂₅Ge₀.₇₅", "bonded_to": "two Ge and two Si", "atoms": 8, "mean_eV": -0.13, "range_eV": [-0.43, 0.0]}, {"layer": "Si₀.₂₅Ge₀.₇₅", "bonded_to": "two Si, one Ge and one H", "atoms": 2, "mean_eV": -0.19, "range_eV": [-0.31, -0.07]}], "median minutes for one hole on 32 CPUs, with each functional starting from the last one's orbitals": {"PBEsol": 5.4, "r²SCAN": 7.5, "HSE06": 42.0}, "run_times": ["single points of the ground state in VASP, in PBEsol, then r²SCAN, then HSE06 (212 atoms): 4,339 s on 32 vCPUs (AMD EPYC).", "single points with a core hole in VASP, in PBEsol, then r²SCAN, then HSE06, 5 runs (212 atoms): 2,737 to 4,348 s each on 32 vCPUs (AMD EPYC)."]}